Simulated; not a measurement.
{"formula": "AgMg2GaS4", "space_group": "I-42m", "property": "surface energy and band edges", "of": {"face": "(1 1 0)", "terminations": ["S, with 2 Mg at 0.17 Å beneath it as cut", "AgGaS2, with S at 1.85 Å beneath it as cut"]}, "method": {"name": "r²SCAN on a slab, with HSE06 for the band edges that are marked so", "program": "dft", "known_error": "In our tests on ten faces, ionisation energies were on average 0.4 eV off in HSE06 and 0.8 in r²SCAN, and up to 1.1 and 1.7 too low (MgO), and seven faces' affinities 0.3 and 0.4 eV off on average, and up to 0.9 and 1.2; the surface energy is untested."}, "notes": ["The band edges are the crystal's own, and leave out the face's states in the gap, which either side may hold.", "The cut breaks 4.6 Mg–S (2.45 Å), 2.3 Ag–S (2.57 Å) and 2.3 Ga–S (2.28 Å) bonds per nm², for the two new faces together.", "The slab's two sides differ, so its energy and stress are their means, and any pair of numbers is in the order of the terminations.", "The slab is bare and stoichiometric. A learned potential (PET-OMat) chose its cut and starting positions, from which r²SCAN relaxed it, with its middle held. A reconstruction may have been missed.", "The remaining notes are on the crystal's structure and ground state.", "r²SCAN puts Cu's and Ag's filled d levels too high, so such a compound's gap is typically 0.6 to 1.1 eV too narrow, and can close."], "values": {"mean_surface_energy_J_per_m2": 0.59, "ionisation_energy_eV": [6.22, 6.5], "electron_affinity_eV": [3.6, 3.88], "ionisation_energy_hse06_eV": [6.75, 6.99], "electron_affinity_hse06_eV": [3.48, 3.72], "filled_surface_states_above_valence_top_eV": 0.19, "mean_tensile_surface_stress_averaged_over_directions_N_per_m": 0.2, "outer_atoms_move_out_from_slab_middle_A": [{"S": 0.28}, {"Ag": -0.45, "S": 0.1, "Ga": -0.47}]}, "structure": {"cell": {"a": 5.737, "c": 10.749}, "sites": [["Ag", "2a", 0, 0, 0], ["Mg", "4d", 0, 0.5, 0.25], ["Ga", "2b", 0, 0, 0.5], ["S", "8i", 0.2285, 0.2285, 0.3763]], "relaxed_in": "r²SCAN", "starting_structure": "a calculated one from the Alexandria database", "slab": {"atoms": 40, "thickness_A": 20.3, "surface_cell": {"a": 6.73, "b": 6.73, "gamma": 105.9}}}, "ground_state": {"method": "r²SCAN", "program": "dft", "energy_above_hull_meV_per_atom": 12, "magnetic_order": "none"}, "run_times": {"this_property": ["The learned potential PET-OMat, first guess at the structure, which DFT may not use (8 atoms): 7 s on 4 vCPUs (AMD EPYC).", "The learned potential PET-OMat, screening and relaxations of candidate slabs, 3 runs (at most 128 atoms): from 57 s (1 face) to 4.8 min (13 faces) on 16 vCPUs, summing to 6.9 min.", "r²SCAN single point, 5 runs (cell with vacuum): from 16 s (40 atoms, 9 k-points) to 49 s (32 atoms, 100 k-points) on 16 vCPUs (AMD EPYC), summing to 2.5 min.", "r²SCAN single point, 11 runs: from 9 s (8 atoms, 80 k-points) to 70 s (8 atoms, 1,300 k-points) on 4 vCPUs, summing to 5.6 min.", "r²SCAN relaxation in a fixed cell (24 atoms, 9 k-points, cell with vacuum, 5 steps): 38 s on 4 vCPUs (Intel Xeon 6975P-C).", "r²SCAN relaxation in a fixed cell, 5 runs (cell with vacuum): from 12 s (24 atoms, 9 k-points, 6 steps) to 45 s (64 atoms, 6 k-points, 5 steps) on 16 vCPUs (AMD EPYC), summing to 2.1 min.", "r²SCAN single point with band energies, 3 runs (cell with vacuum): from 35 s (32 atoms, 16 k-points, bands at 28 k-points) to 91 s (64 atoms, 8 k-points, bands at 18 k-points) on 16 vCPUs (AMD EPYC), summing to 3.0 min.", "r²SCAN single point with band energies (8 atoms, 75 k-points, bands at 1 k-point): 6 s on 4 vCPUs (AMD EPYC).", "HSE06 single point with band energies (8 atoms, 75 k-points, bands at 1 k-point): 18 s on 16 vCPUs (AMD EPYC).", "HSE06 single point, 3 runs (cell with vacuum): from 1.8 min (24 atoms, 4 k-points) to 12 min (48 atoms, 3 k-points) on 16 vCPUs (AMD EPYC), summing to 17 min.", "Together these used 8.8 vCPU-hours.", "These runs were for 4 cuts of its faces together."]}}